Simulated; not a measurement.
{"formula": "Cs4AgAuSb2", "space_group": "C2/m", "property": "effective masses", "method": {"name": "r²SCAN+rVV10 without spin–orbit coupling or phonons, as the bare bands' conductivity masses, averaged over each edge's carriers at 300 K", "program": "The DFT code and BoltzTraP2 26.3.1", "known_error": "In our tests against HSE06 with spin–orbit coupling, r²SCAN's mean masses were 8% off for the electrons of 12 semiconductors and 13% off for the holes of nine, which were mostly too light."}, "notes": ["A carrier's mass is the harmonic mean over directions.", "The distance to the next band is the least at one k-point, among the states within 0.1 eV of the edge.", "Spin–orbit coupling on its heavy atoms can change the masses markedly.", "Coordinates of k are in the reciprocal axes of the conventional cell.", "The remaining notes are on the crystal's structure and ground state.", "The gap in r²SCAN+rVV10 is typically 20 to 30% too narrow, by our tests."], "structure": {"cell": {"a": 8.208, "b": 11.53, "c": 6.857, "beta": 89.72}, "sites": [["Cs", "8j", 0.1644, 0.3318, 0.2533], ["Ag", "2a", 0, 0, 0], ["Au", "2c", 0, 0, 0.5], ["Sb", "4i", 0.2493, 0, 0.2505]], "relaxed_in": "r²SCAN+rVV10", "starting_structure": "a calculated one from the Open Quantum Materials Database"}, "values": {"electron_mass_mₑ": 0.47, "electron_masses_by_direction_mₑ": {"at 4° from the normal to the bc plane": 0.39, "at 4° from c": 0.48, "along b": 0.56}, "electron_density_of_states_mass_mₑ": 0.74, "effective_density_of_conduction_states_at_300_K_per_cm3": 1.6e+19, "conduction_bottom_at": "zone-boundary point k = (0.5, 0.5, 0)", "distance_to_the_next_conduction_band_eV": 0.79, "hole_mass_mₑ": 2.1, "hole_masses_by_direction_mₑ": {"along b": 1.2, "at 15° from the normal to the bc plane": 3.2, "at 15° from c": 3.9}, "hole_density_of_states_mass_mₑ": 2.2, "effective_density_of_valence_states_at_300_K_per_cm3": 8.5e+19, "valence_top_at": "Γ", "distance_to_the_next_valence_band_eV": 0.28}, "ground_state": {"method": "r²SCAN+rVV10", "program": "dft", "energy_above_hull_meV_per_atom": 1, "magnetic_order": "none"}, "run_times": {"this_property": ["r²SCAN+rVV10 single point with band energies, 6 runs (8 atoms, 36 k-points): from 8 s (bands at 48 k-points) to 42 s (bands at 320 k-points) on 16 vCPUs (Intel Xeon), summing to 2.1 min.", "BoltzTraP2, band interpolation and Boltzmann transport (8 atoms, 6 bands, 715 irreducible k-points): 21 s on 4 vCPUs (AMD EPYC).", "Together these used 36 vCPU-minutes."]}}